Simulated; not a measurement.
{"formula": "Mn2VGa", "space_group": "Fm-3m", "property": "relaxed structure and ground state", "method": {"name": "revPBE", "program": "dft", "in_general": "The crystal is relaxed with density functional theory in a plane-wave PAW code, using revPBE, a GGA functional, with spin. DFT starts from a learned potential's guess (PET-MAD or PET-OMat) where that lies near the starting structure, and from the starting structure too where the guess goes far. A few collinear magnetic orders are tried wherever a moment survives, and the relaxation keeps the starting symmetry unless such an order lowers it. All this is at 0 K, for perfectly ordered crystals, without zero-point energy, spin–orbit coupling, a Hubbard U or long-range dispersion forces."}, "values": {"volume_Å3_per_atom": 12.54, "density_g_per_cm3": 7.63, "formation_energy_eV_per_atom": -0.21, "band_gap_eV": 0.0, "magnetic_order": "ferrimagnetic", "net_spin_moment_μB_per_formula_unit": 1.98, "largest_atomic_spin_moment_μB": 1.47}, "structure": {"cell": {"a": 5.854}, "sites": [["Mn", "8c", 0.25, 0.25, 0.25], ["V", "4a", 0, 0, 0], ["Ga", "4b", 0.5, 0.5, 0.5]], "relaxed_in": "revPBE", "starting_structure": "a calculated one from the Materials Project", "before_relaxation": {"space_group": "Fm-3m", "cell": {"a": 6.058}, "sites": [["Mn", "8c", 0.25, 0.25, 0.25], ["V", "4a", 0, 0, 0], ["Ga", "4b", 0.5, 0.5, 0.5]]}}, "notes_on_the_results": {"notes": ["Relaxed Mn₂VGa: space group Fm-3m, 4 atoms in the primitive cell, 12.54 Å³ per atom, 7.63 g/cm³", "Neighbours: Mn has 4 Ga at 2.53 Å, 4 V at 2.53 Å and 6 Mn at 2.93 Å. V has 8 Mn at 2.53 Å and 6 Ga at 2.93 Å. Ga has 8 Mn at 2.53 Å and 6 V at 2.93 Å.", "Formation energy: −0.210 eV per atom, from α-Mn (space group I-43m, taken as ferrimagnetic, unlike the real metal), bcc V (space group Im-3m) and α-Ga (space group Cmce).", "Magnetism: ferrimagnetic, with a net moment of 1.98 μB per formula unit (μ₀M = 0.461 T). Spins are opposed in all of the Mn–V pairs at 2.53 Å and in none of the Mn–Mn pairs at 2.93 Å. The moments within atomic spheres, whose radii are about 0.4 of each atom's shortest bond and so grow with it, are Mn 1.47, V −0.88 μB.", "This is the lowest state found from 14 collinear starts. On the structure relaxed from parallel spins, rougher runs with fewer k-points give the states these energies in meV per Mn or V atom, by the share of pairs that are opposed: this order (all of Mn–V at 2.53 Å and none of Mn–Mn at 2.93 Å), 0; 3/4 of Mn–V at 2.53 Å and half of Mn–Mn at 2.93 Å (0.4 μB on V), +56; 2/3 of Mn–Mn at 2.93 Å (no moment on V), +67. Some spins of a parallel start turned over by themselves, so there is no relaxed parallel state to compare with. The list leaves out further states, from +90 up.", "Band gap (revPBE): none, so it is a metal. The density of states at the Fermi level, averaged over about 0.1 eV, is 0.84 per eV per atom. Its spin polarisation is 96%, in favour of the minority spin. It isn't a half-metal: the majority spin has a gap of 0.06 eV, but the Fermi level lies 0.17 eV below it."]}, "run_times": {"this_calculation": ["revPBE single point, 8 runs (spin-polarised): from 4 s (4 atoms, 8×8×8 k-mesh, light settings) to 40 s (8 atoms, 864 k-points) on 4 vCPUs, summing to 2.6 min.", "revPBE single point (8 atoms, 432 k-points, spin-polarised, light settings): 16 s on 16 vCPUs (AMD EPYC).", "revPBE relaxation, 3 runs (spin-polarised): from 16 s (4 atoms, 9×9×9 k-mesh, 5 steps) to 30 s (4 atoms, 16×16×16 k-mesh, 4 steps) on 4 vCPUs, summing to 69 s.", "revPBE single point, 10 runs (light settings): from 5 s (4 atoms, 9×9×9 k-mesh) to 14 s (8 atoms, 432 k-points, spin-polarised) on 4 vCPUs, summing to 86 s.", "revPBE single point with band energies, 3 runs (4 atoms, 16×16×16 k-mesh, spin-polarised): from 9 s (bands at 5 k-points) to 12 s (bands at 145 k-points) on 4 vCPUs, summing to 30 s.", "Together these used 27 vCPU-minutes."]}}